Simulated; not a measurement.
{"formula": "KYP4O12", "space_group": "C2/c", "property": "orbital make-up of the electronic states", "method": {"name": "r²SCAN, with Löwdin's projections of the states", "program": "our DFT code", "known_error": "In our tests on 61 crystals, our DFT code and VASP agreed within 0.05 eV on a centre and 1 point on a share nine times in ten, but another choice of orbitals often changes a share by 10 to 60% of itself, and typically moves a centre by 0.1 eV, or by 0.3 for an early metal's d and 0.7 for a metal's p."}, "notes": ["Our DFT code projects the states on free atoms' orbitals, made orthogonal by Löwdin's method, and our own script averages over energy, so counts and shares are approximate.", "A shell's centre is the mean energy of the middle 80% of its filled states, over all its element's atoms, and its marks are the means around their 10% and 90% points. Its count includes its share of the bonds, so a formally empty shell has one too.", "Energies are from the valence-band top, and states are counted down to −12 eV, or −17 for K 3p. A shell may have gaps between its marks, so its centre is a mean and needn't be a level. Weight in a distant band can pull a mark far out, and the centre too.", "The shares of the highest filled and the lowest empty state are means over any states that are degenerate with them. Those within 0.3 eV can differ, since a flatter band nearby can outweigh that state.", "The d shell of Y is wide enough to take in part of the neighbours' states, so its weight in the filled states can be too high.", "The remaining notes are on the crystal's structure and ground state.", "The gap in r²SCAN is typically 20 to 30% too narrow, by our tests."], "caution": "Some of these results are doubtful; see the notes after them.", "values": {"filled_shells": {"K 3p": {"electrons_per_atom": 6.0, "centre_eV": -11.09, "lower_mark_eV": -11.2, "upper_mark_eV": -11.0}, "Y 4d": {"electrons_per_atom": 1.1, "centre_eV": -3.64, "lower_mark_eV": -5.8, "upper_mark_eV": -1.2}, "P 3p": {"electrons_per_atom": 1.1, "centre_eV": -5.77, "lower_mark_eV": -10.1, "upper_mark_eV": -1.9}, "O 2p": {"electrons_per_atom": 5.0, "centre_eV": -2.89, "lower_mark_eV": -7.1, "upper_mark_eV": -0.6}}, "shares_within_0.3_eV_of_the_valence_band_top_percent": {"O 2p": 97, "P 3p": 1, "the rest": 2}, "shares_within_0.3_eV_of_the_conduction_band_bottom_percent": {"O 2p": 4, "Y 4d": 1, "the rest": 94}, "shares_of_the_highest_filled_state_percent": {"O 2p": 97, "P 3p": 1, "the rest": 2}, "shares_of_the_lowest_empty_state_percent": {"O 2p": 3, "the rest": 97}}, "structure": {"cell": {"a": 7.815, "b": 12.323, "c": 10.442, "beta": 111.01}, "sites": [["K", "4e", 0, 0.1838, 0.25], ["Y", "4e", 0, 0.8807, 0.25], ["P", "8f", 0.0426, 0.3283, 0.9977], ["P", "8f", 0.2192, 0.4767, 0.4397], ["O", "8f", 0.057, 0.242, 0.6008], ["O", "8f", 0.0681, 0.4288, 0.9109], ["O", "8f", 0.098, 0.3708, 0.4322], ["O", "8f", 0.1459, 0.011, 0.4177], ["O", "8f", 0.2129, 0.2998, 0.1144], ["O", "8f", 0.2196, 0.0282, 0.6786]], "relaxed_in": "r²SCAN", "starting_structure": "a measured one from the Crystallography Open Database"}, "ground_state": {"method": "r²SCAN", "program": "our DFT code", "energy_above_hull_meV_per_atom": 0, "magnetic_order": "none"}, "notes_on_the_results": {"notes": ["What a shell has below the lowest energy that is counted, as in the 2s bands of N, O and F, is left out, so its count can be short. That limit may run through a band here, so the marks and centres of P 3p may depend on it.", "The highest energy at which K 3p holds most of the states is −11.02 eV, with no empty range between that and the next filled states.", "The rest of the states lies in shells that aren't named, such as most elements' outer s, or in no orbital, as between the atoms. At the conduction-band bottom it is so large that the named shells are a poor description. Most metals' empty p shells aren't projected on, so their neighbours' counts and shares take in part of that weight."]}, "run_times": {"this_property": ["Our DFT code, r²SCAN single point with density of states (36 atoms, 48 k-points, 486-point k-mesh for the density of states): 69 s on 16 vCPUs (AMD EPYC)."]}}